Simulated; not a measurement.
{"formula": "Cu2ZnSnS4", "space_group": "I-42m", "property": "infrared spectrum", "method": {"name": "r²SCAN, from the harmonic vibrations at Γ and the Born charges", "program": "dft", "known_error": "In our tests of r²SCAN on 200 measured infrared and Raman lines of 41 crystals, half of the frequencies were within 1.6% and nine in ten within 7%, soft ones worst, but no intensity was compared with a measurement."}, "notes": ["By symmetry, the optical modes are 2A1 + 2B1, seen in Raman spectra alone; 4B2 + 6E, seen in both Raman and infrared spectra; and A2, seen in neither.", "The lines are at their harmonic, transverse frequencies. Stability away from Γ wasn't calculated. Only some are described one by one, mostly the strongest. Intensities are areas, averaged over directions and for a mole of the formula as it's written. A relative one has the largest as 100. Brackets give the direction of the field that is absorbed. Only the main shares of the kinetic energy are given. A line with no motion named may still stretch bonds.", "The remaining notes are on the crystal's structure and ground state.", "The ground state's two gaps alone don't show whether spin–orbit coupling has inverted the bands.", "r²SCAN puts Cu's and Ag's filled d levels too high, so such a compound's gap is typically 0.6 to 1.1 eV too narrow, and can close."], "caution": "Some of these results are doubtful; see the notes after them.", "values": {"infrared_active_lines": 10, "strongest_line_cm-1": 234, "its_intensity_km_per_mol": 591, "total_intensity_km_per_mol": 1748, "highest_polar_longitudinal_frequency_cm-1": 356, "lines": [{"frequency_cm-1": 75, "symmetry": "E (⊥ c)", "relative_intensity": 1, "raman_active": true, "kinetic_energy": "Cu 48%, Sn 20%, Zn 17%"}, {"frequency_cm-1": 234, "symmetry": "E (⊥ c)", "relative_intensity": 100, "raman_active": true, "kinetic_energy": "S 73%, Cu 21%", "motion": "stretches Cu–S"}, {"frequency_cm-1": 286, "symmetry": "E (⊥ c)", "relative_intensity": 49, "raman_active": true, "kinetic_energy": "S 85%", "motion": "stretches Zn–S"}, {"frequency_cm-1": 290, "symmetry": "B2 (∥ c)", "relative_intensity": 56, "raman_active": true, "kinetic_energy": "S 64%, Zn 25%", "motion": "stretches Zn–S"}, {"frequency_cm-1": 329, "symmetry": "E (⊥ c)", "relative_intensity": 70, "raman_active": true, "kinetic_energy": "S 83%, Sn 17%"}, {"frequency_cm-1": 349, "symmetry": "B2 (∥ c)", "relative_intensity": 18, "raman_active": true, "kinetic_energy": "S 86%"}], "all_absorbing_lines_cm-1": [75, 96, 102, 152, 158, 234, 286, 290, 329, 349], "their_relative_intensities": [1, 0, 0, 1, 0, 100, 49, 56, 70, 18]}, "structure": {"cell": {"a": 5.404, "c": 10.857}, "sites": [["Cu", "4d", 0, 0.5, 0.25], ["Zn", "2a", 0, 0, 0], ["Sn", "2b", 0, 0, 0.5], ["S", "8i", 0.2425, 0.2425, 0.1328]], "relaxed_in": "r²SCAN", "starting_structure": "a calculated one from the Materials Project"}, "ground_state": {"method": "r²SCAN", "program": "dft", "energy_above_hull_meV_per_atom": 5, "magnetic_order": "none"}, "notes_on_the_results": {"notes": ["The Born charges, as means over directions and each element's atoms, are 0.82 for Cu, 2.10 for Zn, 3.15 for Sn and −1.72 for S.", "Spin–orbit coupling may invert the bands, and these values, which leave it out, could then be far off."]}, "run_times": {"this_property": ["r²SCAN DFPT Γ-point phonons, permittivity and Born charges with their ground state (8 atoms, 245 k-points): 13 min on 16 vCPUs (AMD EPYC).", "r²SCAN DFPT permittivity and Born charges with their ground state (8 atoms, 972 k-points, 8,064-point k-mesh for the field's response in a reduced basis): 7.3 min on 32 vCPUs (AMD EPYC).", "Together these used 7.4 vCPU-hours."]}}